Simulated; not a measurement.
{"material": "amorphous Al₈₄La₈Si₈ oxide", "family": "amorphous high-κ oxides", "design": {"base": "Al", "second": "La", "second_percent": 8, "third": "Si", "third_percent": 8, "fourth": null, "fourth_percent": 0, "nitrogen": 0}, "nominal_atomic_percent": {"Al": 33.07, "La": 3.15, "O": 60.63, "Si": 3.15}, "method": "One cell of this glass, which learned potentials quenched from the melt and DFT then relaxed. One cell's values scatter about the glass's. Springs kept the hot anions from pairing. So fast a quench leaves more disorder than a real glass has, and the composition may really crystallise or unmix. VASP then calculated the cells in r²SCAN+rVV10 at one k-point, without spin. A cell counts as relaxed if no force is over 0.15 eV/Å. A learned potential proposes how the ions follow a strain or a field, and directions in which it slides are pinned. That can leave one cell's modulus a fifth too high. The moduli are Voigt's averages, an upper bound. Neighbours are counted within 1.32 times the cation's usual distance to its three nearest anions, and their means are over the cations. The mean bond length averages each kind of bond's median. The formation energy is from the elements' crystals and molecules, whose runs had their own cutoff and k-meshes, with no correction. ε∞ and the Born charges are plain r²SCAN's. The spectrum is VASP's r²SCAN+U, with a U of 3 eV on La's 4f shell, in Dudarev's form. It is of independent electrons on a 2×2×2 mesh, with the empty bands raised by HSE06's shift from r²SCAN+U's levels. Tauc's line is fitted where α is 30,000 to 200,000 per cm, and no gap is given where it ends well below the cells' lowest transitions. The index is at 633 nm, from ε∞ in a finite field, with that spectrum's dispersion.", "check_against_measurements": {"summary": "Against measurements on dense films and bulk glasses of oxides and oxynitrides, this method's mean error, and its root-mean-square error in a change, were: density 1% low and 5% (45 cases); Young's modulus 18% low and 21% (29 cases); index 1% high and 3% (34 cases); dielectric constant κ 3% low and 37% (76 cases); Tauc gap 13% low and 23% (31 cases, and 1 with no value). Over amorphous materials of all sorts, they were 1% high and 2% for 50 bond lengths, and 1% high and 13% for 53 coordination numbers. No formation energy or thermal conductivity was compared. Those cases had no U on La, so the Tauc gap and the index with it haven't been compared with measurements.", "properties": {"density": {"bar": "met", "least_change_taken_as_resolved": "12%"}, "Young's modulus": {"bar": "missed, with an error in a change of 21% (23% among films), against a bar of 11% and 64% for predicting no change", "least_change_taken_as_resolved": "26%"}, "refractive index": {"bar": "missed, with an error in a change of 4.1% among films, against a bar of 3.5% and 19% for predicting no change", "least_change_taken_as_resolved": "7%"}, "dielectric constant κ": {"bar": "missed, with an error in a change of 37% (45% among films), against a bar of 15% and 90% for predicting no change", "least_change_taken_as_resolved": "57%"}, "Tauc gap": {"bar": "missed, with an error in a change of 23%, against a bar of 9% and 39% for predicting no change", "least_change_taken_as_resolved": "26%"}, "mean bond length": {"bar": "missed, with an error in a change of 2.7% among films, against a bar of 2% and 22% for predicting no change", "least_change_taken_as_resolved": "4%"}, "mean coordination number": {"bar": "missed, with an error in a change of 13% (15% among films), against a bar of 10% and 69% for predicting no change", "least_change_taken_as_resolved": "17%"}}}, "atoms_in_the_cell": {"Al": 32, "La": 4, "O": 60, "Si": 3}, "density_g_per_cm3": 3.433, "youngs_modulus_gpa": 135.174, "mean_coordination": 4.692, "mean_bond_length_angstrom": 1.897, "formation_energy_ev_per_atom": -3.259, "static_dielectric_constant": 9.09, "refractive_index": 1.689, "tauc_gap_ev": 5.764, "bulk_modulus_gpa": 104.395, "shear_modulus_gpa": 52.63, "electronic_dielectric_constant": 2.807, "hse06_gap_between_levels_at_gamma_ev": 5.17, "failures": [], "structure_from_the_learned_potential": {"cubic_cell_side_angstrom": 10.612, "positions_angstrom": {"Al": [[1.41, 9.708, 3.825], [2.255, 4.148, 1.752], [9.654, 7.879, 10.537], [6.33, 1.329, 4.516], [5.11, 9.707, 3.21], [6.99, 8.498, 1.084], [5.14, 9.215, 6.444], [2.921, 0.717, 6.224], [2.956, 9.716, 1.379], [5.929, 0.835, 1.264], [5.244, 5.025, 8.173], [4.806, 6.581, 5.598], [3.603, 6.871, 2.678], [7.156, 7.456, 4.257], [6.996, 7.475, 8.767], [10.372, 7.71, 4.821], [2.938, 6.451, 10.254], [0.008, 4.874, 0.337], [7.555, 4.11, 4.398], [6.292, 2.771, 9.602], [5.546, 5.809, 0.265], [10.001, 3.118, 2.913], [5.115, 1.648, 7.411], [1.167, 5.133, 8.044], [0.793, 1.108, 1.08], [9.123, 1.412, 9.037], [2.218, 7.786, 7.226], [3.253, 3.912, 6.22], [5.121, 4.436, 3.132], [7.511, 3.931, 1.245], [0.531, 6.42, 2.585], [6.726, 10.286, 9.15]], "La": [[2.047, 2.366, 9.288], [8.577, 4.811, 8.375], [10.575, 10.104, 7.106], [8.924, 10.25, 3.132]], "O": [[2.433, 4.007, 7.756], [3.782, 7.837, 6.427], [0.37, 4.35, 2.064], [9.378, 1.611, 7.201], [8.713, 8.65, 1.203], [6.226, 8.947, 8.077], [7.156, 5.757, 4.372], [4.555, 6.047, 3.918], [2.608, 8.275, 0.116], [6.622, 6.093, 7.775], [10.566, 1.372, 10.019], [3.581, 8.65, 2.838], [1.577, 1.091, 7.292], [6.603, 1.562, 6.457], [0.685, 8.098, 3.331], [8.096, 3.664, 6.041], [6.479, 7.324, 10.508], [0.174, 9.017, 9.836], [6.577, 0.56, 2.868], [10.075, 1.519, 2.199], [8.702, 8.182, 4.559], [7.939, 2.659, 9.009], [8.425, 10.444, 8.874], [2.112, 9.248, 8.182], [4.557, 5.097, 6.484], [4.381, 5.931, 9.376], [3.861, 2.257, 6.119], [0.744, 7.902, 6.263], [10.46, 3.343, 4.58], [5.714, 1.095, 9.093], [8.73, 7.263, 9.136], [2.081, 4.621, 5.157], [1.465, 10.368, 2.167], [4.159, 6.53, 1.079], [10.508, 6.624, 0.886], [8.194, 1.338, 4.741], [6.428, 8.431, 2.795], [4.412, 0.056, 1.752], [10.535, 10.063, 4.758], [2.588, 10.304, 4.906], [6.424, 4.554, 9.91], [6.533, 2.394, 0.747], [6.004, 7.886, 5.509], [2.246, 0.05, 10.471], [0.157, 4.349, 9.231], [4.304, 0.038, 7.156], [10.474, 5.961, 4.268], [8.323, 3.634, 2.852], [6.201, 5.001, 1.795], [1.931, 6.629, 8.546], [3.755, 3.705, 2.459], [8.883, 4.468, 0.316], [5.103, 3.239, 8.286], [2.012, 5.006, 0.154], [0.004, 5.094, 6.71], [1.851, 2.497, 1.001], [5.427, 10.33, 4.856], [6.019, 3.164, 4.131], [6.533, 10.04, 0.316], [2.169, 5.932, 2.601]], "Si": [[8.184, 2.051, 6.214], [1.741, 9.28, 9.74], [0.471, 4.691, 5.187]]}}, "structure_relaxed_by_dft": {"cubic_cell_side_angstrom": 10.602, "positions_angstrom": {"Al": [[1.429, 9.681, 3.81], [2.256, 4.158, 1.764], [9.643, 7.87, 10.526], [6.325, 1.325, 4.513], [5.102, 9.7, 3.204], [6.969, 8.478, 1.076], [5.141, 9.205, 6.432], [2.918, 0.707, 6.241], [2.961, 9.71, 1.381], [5.941, 0.829, 1.256], [5.237, 5.01, 8.179], [4.816, 6.568, 5.607], [3.589, 6.865, 2.689], [7.129, 7.442, 4.219], [6.985, 7.47, 8.745], [10.366, 7.785, 4.792], [2.928, 6.444, 10.252], [0.004, 4.864, 0.339], [7.553, 4.1, 4.401], [6.282, 2.769, 9.587], [5.529, 5.804, 0.258], [9.995, 3.112, 2.918], [5.109, 1.643, 7.406], [1.155, 5.136, 8.045], [0.808, 1.114, 1.071], [9.132, 1.431, 9.026], [2.218, 7.774, 7.215], [3.243, 3.911, 6.216], [5.127, 4.442, 3.14], [7.511, 3.919, 1.257], [0.523, 6.408, 2.581], [6.734, 10.279, 9.136]], "La": [[2.107, 2.367, 9.288], [8.569, 4.818, 8.356], [10.559, 10.081, 7.132], [8.917, 10.235, 3.101]], "O": [[2.419, 4.012, 7.749], [3.789, 7.822, 6.432], [0.362, 4.346, 2.066], [9.396, 1.617, 7.189], [8.693, 8.622, 1.203], [6.236, 8.948, 8.053], [7.128, 5.737, 4.32], [4.548, 6.044, 3.925], [2.606, 8.261, 0.121], [6.602, 6.097, 7.75], [10.567, 1.373, 10.016], [3.565, 8.65, 2.847], [1.582, 1.075, 7.324], [6.601, 1.557, 6.453], [0.704, 8.091, 3.286], [8.083, 3.665, 6.043], [6.462, 7.315, 10.482], [0.175, 9.014, 9.832], [6.576, 0.551, 2.868], [10.083, 1.516, 2.202], [8.675, 8.162, 4.492], [7.922, 2.655, 8.971], [8.434, 10.447, 8.845], [2.122, 9.234, 8.174], [4.555, 5.079, 6.485], [4.363, 5.929, 9.368], [3.84, 2.251, 6.125], [0.746, 7.877, 6.258], [10.44, 3.362, 4.582], [5.714, 1.091, 9.089], [8.72, 7.269, 9.118], [2.07, 4.644, 5.168], [1.478, 10.379, 2.173], [4.15, 6.517, 1.092], [10.501, 6.617, 0.877], [8.196, 1.334, 4.736], [6.394, 8.41, 2.777], [4.42, 0.053, 1.739], [10.51, 9.937, 4.76], [2.557, 10.281, 4.937], [6.394, 4.557, 9.861], [6.54, 2.394, 0.744], [6.006, 7.883, 5.49], [2.251, 0.048, 10.464], [0.138, 4.364, 9.225], [4.309, 0.031, 7.155], [10.461, 5.993, 4.267], [8.314, 3.616, 2.857], [6.188, 4.982, 1.775], [1.921, 6.63, 8.549], [3.758, 3.71, 2.465], [8.866, 4.461, 0.318], [5.047, 3.22, 8.301], [2.003, 5.001, 0.16], [10.588, 5.099, 6.715], [1.866, 2.506, 1.0], [5.411, 10.326, 4.852], [6.016, 3.153, 4.132], [6.557, 10.032, 0.312], [2.162, 5.917, 2.61]], "Si": [[8.187, 2.049, 6.215], [1.748, 9.266, 9.731], [0.457, 4.723, 5.187]]}}, "run_times": ["melt and quench on the learned potential PET-MAD-S 1.6 (with VASP's single points, to correct its pressure), 6 runs (99 to 102 atoms): 5,154 to 5,393 s each on 4 vCPUs (AMD EPYC).", "r²SCAN+rVV10 relaxation in VASP, 6 runs (99 to 102 atoms): 224 to 753 s each on 16 vCPUs (AMD EPYC, Intel Xeon).", "r²SCAN response to a field in VASP, 4 runs (99 atoms): 812 to 1,371 s each on 16 vCPUs (AMD EPYC, Intel Xeon).", "r²SCAN+rVV10 force constants in VASP, 4 runs (99 atoms): 388 to 734 s each on 16 vCPUs (AMD EPYC, Intel Xeon).", "r²SCAN+rVV10 elastic constants in VASP, 6 runs (99 to 102 atoms): 629 to 1,100 s each on 16 vCPUs (AMD EPYC, Intel Xeon).", "HSE06 levels in VASP, 4 runs (99 atoms): 94 to 163 s each on 16 vCPUs (AMD EPYC, Intel Xeon).", "r²SCAN+U levels in VASP, 4 runs (99 atoms): 95 to 235 s each on 4 vCPUs (AMD EPYC, Intel Xeon).", "r²SCAN+U optical spectrum in VASP, 4 runs (99 atoms): 474 to 859 s each on 16 vCPUs (AMD EPYC, Intel Xeon)."]}